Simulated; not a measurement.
{"property": "binding energies and charge levels of a defect pair", "host": "bulk hexagonal BN", "formula": "BN", "space_group": "P6_3/mmc", "defect": "C on a site of N next to an interstitial H", "symbol": "C_N–H_i", "method": "The defects' values and the gaps are calculated by DFT, and not measured. The main ones are the hybrid HSE06's, with PBE0's and r²SCAN's beside them where those were obtained. The program is the DFT code, a plane-wave PAW code, at 420 eV, with one mean-value k-point in each supercell. In every functional the cell is held at the measured lattice, and the host's sites and the distances between them are r²SCAN's. At each charge r²SCAN relaxed many starts in the small cell (sites, bonds made or broken, spins and random moves), and the best of those in the main cell. HSE06 then relaxed the best few at the charges that might be stable, with further starts where a carrier might settle on one atom. PBE0, whose gap is wider, relaxed HSE06's lowest states again. Charged cells have Kumagai and Oba's correction (Phys. Rev. B 89, 195205), by our own code, with the static permittivity. Band edges are the perfect crystal's in the same functional, a hybrid's from a coarse mesh plus r²SCAN's change to a fine one, and they aren't shifted to the measured gap. As a check of the size, r²SCAN's lowest structures were relaxed again in the large cell. There is no spin–orbit coupling, dispersion term or vibrational energy. Each run's spin is collinear and fixed. Open shells with no net spin were tried only on dangling bonds in a covalent crystal, or where some moments had turned over by themselves. Holes on separate anions were mostly tried only with parallel spins, so their net spin is undecided.", "known_error": "Against 60 measured levels of pairs, most of them in Si and none a deep one in an oxide, this method's HSE06 missed by 0.09 eV on average and by at most 0.42, so close levels or spins may be in the wrong order, and 14 of the 60 came out metastable or at or beyond a band's edge. Against 18 measured binding energies HSE06 missed by 0.21 eV on average and by at most 0.74, nearly always binding too strongly. Other functionals' values weren't checked against measurements. Levels in wide-gap oxides and nitrides are probably less sure, since they move with the share of exact exchange. The large cell moved about 95% of r²SCAN's levels and bindings by 0.09 eV or less, though it tends to move a layered host's further. Searching 61 defects again, with three times the random moves, found a lower state in HSE06 for 5 of them, by 0.2 to 0.5 eV, and at 7 of 183 stable charges.", "definitions": "The two parts are nearest neighbours of their kinds of site, and an interstitial lies beside its partner or on an atom beside it. A binding energy is the separate parts' energy less the pair's, so it's positive where they attract. At a fixed charge the parts share it in the cheapest way that their counted states allow, which may leave a hole (h⁺) or an electron (e⁻) to the crystal. At a given Fermi level each has its own stable charge, and electrons come and go at that level. A neutral defect is the lowest of its neutral state and its charged ones with their carriers given to the crystal, at the band's edge or self-trapped. Each charge has the lowest sites, shape and spin that were found for it, so a level may join states on unlike sites. Levels are thermodynamic. Stable charges, structures and unlabelled values are HSE06's. A level at or just beyond an edge is of a localised state, and may lie inside the real gap, above all where HSE06's is too narrow. Another functional's values are for the same charges, from its own valence band, and may lie outside its own gap. They're left out where no such state was obtained in it, or its lowest isn't counted. A state isn't counted if a carrier has over 30% of its weight spread on the far half of the atoms, so shallow, hydrogen-like levels are missing, and such a donor or acceptor shows as charged across the gap. Nor is one in which the host breaks down at an extreme charge, by joining its anions with more holes than the parts bring or by further atoms leaving their sites, though most that have a milder charge's shape do count, as do most pairs with v_O at +2. Such states weren't searched in full. A state's energy is its cell's less the perfect cell's, with its electrons exchanged at the valence band's top and no reservoir for its atoms. Its nearest atoms are in Å from its middle. An atom's moment is the spin in its share of the cell, which can be a neighbour's dangling bond's. A small v is a vacancy.", "notes_with_values_in_HSE06_unless_they_name_another_method": ["Some of these results are doubtful; see the notes after them."], "band_gap_eV": {"HSE06": 5.55, "PBE0": 6.3, "r2SCAN": 4.79}, "binding_energies": {"at_fixed_charge": [{"reaction": "C_N(-1) + H_i(+1) → C_N–H_i(0)", "binding_eV": {"HSE06": 3.0, "PBE0": 3.01, "r2SCAN": 2.97, "r2SCAN_in_the_large_cell": 3.03}}, {"reaction": "C_N(-1) + H_i(-1) → C_N–H_i(-2)", "binding_eV": {"HSE06": -0.74, "PBE0": -0.72, "r2SCAN": -0.73, "r2SCAN_in_the_large_cell": -0.67}}], "by_fermi_level_in_HSE06": [{"fermi_level": "the valence band's top", "reaction": "C_N(+1) + H_i(+1) + 2 e⁻ → C_N–H_i(0)", "binding_eV": {"HSE06": 0.5}}, {"fermi_level": "mid-gap", "reaction": "C_N(-1) + H_i(+1) → C_N–H_i(0)", "binding_eV": {"HSE06": 3.0}}, {"fermi_level": "the conduction band's bottom", "reaction": "C_N(-1) + H_i(-1) → C_N–H_i(-2)", "binding_eV": {"HSE06": -0.74}}], "between_neutral_defects_in_HSE06": {"binding_eV": {"HSE06": 4.18}, "with_their_carriers_in_the_crystal": []}}, "stable_charges_in_HSE06": [0, -2], "charge_transition_levels": [{"transition": "(0/-2)", "above_valence_band_eV": {"HSE06": 4.91, "PBE0": 5.28, "r2SCAN": 4.31, "r2SCAN_in_the_large_cell": 4.31}, "below_conduction_band_in_HSE06_eV": 0.64}], "levels_of_metastable_charges_between": [{"transition": "(-1/-2)", "above_valence_band_eV": {"HSE06": 4.2, "r2SCAN": 3.66}, "below_conduction_band_in_HSE06_eV": 1.35}], "parts_alone": {"C_N": {"stable_charges_in_HSE06": [1, 0, -1], "charge_transition_levels": [{"transition": "(+1/0)", "above_valence_band_eV": {"HSE06": 0.07, "PBE0": 0.4, "r2SCAN": -0.17, "r2SCAN_in_the_large_cell": -0.15}, "below_conduction_band_in_HSE06_eV": 5.48}, {"transition": "(0/-1)", "above_valence_band_eV": {"HSE06": 2.43, "PBE0": 2.81, "r2SCAN": 1.93, "r2SCAN_in_the_large_cell": 1.98}, "below_conduction_band_in_HSE06_eV": 3.12}]}, "H_i": {"stable_charges_in_HSE06": [1, -1], "charge_transition_levels": [{"transition": "(+1/-1)", "above_valence_band_eV": {"HSE06": 3.05, "PBE0": 3.42, "r2SCAN": 2.46, "r2SCAN_in_the_large_cell": 2.46}, "below_conduction_band_in_HSE06_eV": 2.5}], "levels_of_metastable_charges_between": [{"transition": "(+1/0)", "above_valence_band_eV": {"HSE06": 3.61, "PBE0": 4.0, "r2SCAN": 2.9, "r2SCAN_in_the_large_cell": 2.89}, "below_conduction_band_in_HSE06_eV": 1.94}, {"transition": "(0/-1)", "above_valence_band_eV": {"HSE06": 2.48, "PBE0": 2.85, "r2SCAN": 2.02, "r2SCAN_in_the_large_cell": 2.03}, "below_conduction_band_in_HSE06_eV": 3.07}]}}, "states": [{"method": "HSE06", "charge": 0, "stable_for_fermi_levels_eV": [0.0, 4.91], "net_spin_μB": 0, "structure": "One C lies on a 3-fold site of N, with 1 H at 1.11 Å and 3 B at 1.52 to 1.53 Å. One H lies between the sites, with 1 C at 1.11 Å and 4 B at 2.00 to 2.14 Å. Those two atoms are 1.11 Å apart.", "energy_eV": {"HSE06": 119.889}, "of_which_Kumagai_Oba_correction_eV": 0, "nearest_atoms": ["C 0.00 0.00 0.55", "H 0.00 0.00 -0.55", "B 0.00 1.51 0.77", "B 1.31 -0.75 0.77", "B -1.31 -0.75 0.77"]}, {"method": "HSE06", "charge": -1, "stable_for_fermi_levels_eV": null, "net_spin_μB": 1, "structure": "One C lies 0.32 Å from a 3-fold site of N, with 1 H at 1.30 Å and 3 B at 1.51 Å. One H lies between the sites, with 1 C at 1.30 Å and 1 B at 1.54 Å. Those two atoms are 1.30 Å apart. Its largest moments, in μB, are 0.20 on H and 0.18 on B.", "energy_eV": {"HSE06": 125.517}, "of_which_Kumagai_Oba_correction_eV": 0.325}, {"method": "HSE06", "charge": -2, "stable_for_fermi_levels_eV": [4.91, 5.55], "net_spin_μB": 0, "structure": "One C lies 0.52 Å from a 3-fold site of N, with 3 B at 1.47 Å. One H lies between the sites, with 1 B at 1.20 Å. Those two atoms are 2.34 Å apart.", "energy_eV": {"HSE06": 129.719}, "of_which_Kumagai_Oba_correction_eV": 1.341, "nearest_atoms": ["C 0.00 -0.01 1.17", "H 0.00 0.01 -1.17", "B 0.00 0.01 -2.37", "B 0.00 1.44 0.93", "B -1.26 -0.74 0.93", "B 1.26 -0.74 0.93"]}], "search": {"charges_tried": [-4, -3, -2, -1, 0, 1, 2], "r2SCAN_relaxations_in_the_small_cell": 186, "r2SCAN_relaxations_in_the_main_cell": 18, "HSE06_relaxations": 6}, "host_crystal": {"lattice": "measured (Wyckoff, Crystal Structures, volume 1, 1963), with the atoms relaxed in r²SCAN", "primitive_cell_Å": ["2.5040 0.0000 0.0000", "-1.2520 2.1685 0.0000", "0.0000 0.0000 6.6610"], "atoms_Å": ["B 0.0000 1.4457 1.6652", "B 1.2520 0.7228 4.9958", "N 0.0000 1.4457 4.9958", "N 1.2520 0.7228 1.6652"], "static_permittivity_in_r2SCAN_xx_yy_zz": [6.2, 6.2, 3.1], "supercells": {"small": {"atoms": 96, "nearest_image_Å": 10}, "main": {"atoms": 168, "nearest_image_Å": 12.8, "matrix": [[-2, 3, -1], [-2, 3, 1], [5, 3, -1]], "k_point": [0.23, 0.27, 0.25]}, "large": {"atoms": 344, "nearest_image_Å": 15.9}}}, "notes_on_the_results": {"notes_with_values_in_HSE06_unless_they_name_another_method": ["C_N–H_i(-2) was, in r²SCAN, 0.12 eV lower with its parts further apart, which isn't counted.", "No state of C_N–H_i(-3) was found, as each relaxation that ended had changed it into other defects or distorted the whole cell.", "No state of H_i(-2) was found, as each relaxation that ended had changed it into other defects or distorted the whole cell."]}, "run_times": ["search of many r²SCAN relaxations, four at a time, in the small cell, 11 runs (96 to 97 atoms): 284 to 842 s each on 16 vCPUs (AMD EPYC).", "r²SCAN relaxation, in the main cell, 19 runs: 32 to 137 s each on 8 vCPUs (AMD EPYC).", "HSE06 band edges, in the primitive cell (4 atoms): 6 s on 32 vCPUs (AMD EPYC).", "r²SCAN band edges, in the primitive cell, 2 runs (4 atoms): 7 s each on 32 vCPUs (AMD EPYC).", "HSE06 relaxation, in the main cell, 7 runs: 5 to 12 s each on one H100.", "r²SCAN relaxation, in the large cell, 3 runs: 4 to 5 s each on one H100.", "PBE0 relaxation, in the main cell, 3 runs: 5 to 6 s each on one H100.", "PBE0 band edges, in the primitive cell (4 atoms): 7 s on 32 vCPUs (AMD EPYC)."]}